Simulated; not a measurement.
{"formula": "BaRh2Sb2", "space_group": "P4/nmm", "property": "optical response and colour of a metal", "method": {"name": "r²SCAN", "program": "dft", "known_error": "In our tests on 21 metals, its reflectance near 633 nm missed the measured one by 4 percentage points in the median, but by 19 to 28 in copper, TiN and AuAl₂, and in an earlier test by 38 in VN."}, "notes": ["The spectrum is that of independent particles, without local fields or spin–orbit coupling. The free electrons' damping isn't calculated, but taken as 0.1 eV. The transitions between bands are smeared by 0.1 eV, and their lifetimes, which would smooth peaks and dips, are left out.", "A reflectance is a flat surface's at normal incidence, and the colour is that of its mirror reflection in daylight. They and ε are means over polarisations. The film is free-standing and has that mean ε, and the sunlight is AM1.5G. The sphere is far smaller than the wavelength, and a value for a range is a mean over photon energy.", "The lowest plasmon is taken as the first energy at which ε₁ rises through zero with an ε₂ under 2, or under 5 if that zero is sharp. The strongest peak of energy loss can lie far higher. Over 8 eV ε₁ often grazes zero, so the plasmon can be many eV wide, and another zero could have counted. Its energy hasn't been tested against measurement."], "caution": "The crystal's structure or ground state is in some doubt; see the notes after the results.", "values": {"unscreened_plasma_energy_of_free_electrons_eV": 3.87, "least_unscreened_plasma_energy_over_polarisations_eV": 2.32, "polarisation_of_plasmon_and_onset": "across c", "lowest_plasmon_eV": 12.74, "interband_onset_eV": null, "reflectance_percent": {"450 nm": 35, "550 nm": 46, "633 nm": 48, "650 nm": 48}, "permittivity_at_633_nm": {"ε1": -1.6, "ε2": 11}, "interband_ε2": {"0.5 eV": 51, "0.75 eV": 39, "1 eV": 27, "1.25 eV": 27, "1.5 eV": 12, "2 eV": 10, "3 eV": 5.7, "5 eV": 8.5}, "plasmonic_quality_−ε1/ε2_at_633_nm": 0.15, "colour_CIELAB": {"L*": 73, "a*": -2, "b*": 11, "C*": 12}, "sunlight_absorbed_by_an_opaque_piece_percent": 44, "daylight_through_a_10_nm_film_percent": 42, "width_of_hyperbolic_range_eV": 0.0, "absorption_of_a_small_sphere_in_water_um2_per_um3": {"400 to 700 nm": 28, "700 to 1350 nm": 8.1}, "mean_interband_ε2_from_800_to_2500_nm": 30}, "structure": {"origin_choice": 2, "cell": {"a": 4.684, "c": 10.586}, "sites": [["Ba", "2c", 0.25, 0.25, 0.2499], ["Rh", "2a", 0.75, 0.25, 0], ["Rh", "2c", 0.25, 0.25, 0.6196], ["Sb", "2b", 0.75, 0.25, 0.5], ["Sb", "2c", 0.25, 0.25, 0.8778]], "relaxed_in": "r²SCAN", "starting_structure": "a calculated one from the Open Quantum Materials Database"}, "ground_state": {"method": "r²SCAN", "program": "dft", "energy_above_hull_meV_per_atom": 39, "magnetic_order": "none"}, "notes_on_the_results": {"notes": ["The free electrons' plasma energy is 3.87 eV (4.4 across c and 2.3 along c). The plasmon is given for light polarised across c, where the crystal conducts best. That polarisation's ε₁ first rises through zero at 2.92 eV, but with an ε₂ of 7.0 that is too damped to count as a plasmon. The lowest zero that is sharp, or has little loss, is the plasmon at 12.74 eV.", "Up to 8 eV, the mean ε₂ of the transitions between bands has local peaks of 8.7 at 5.1 eV and 7.2 at 7.2 eV. For light polarised across c, the ε₂ of the transitions between bands is already over 1 at 0.3 eV, the lowest energy that is looked at, so no onset is given. A clear window, in which it stays under 1 just above the plasmon, is looked for only where the plasmon lies under 5 eV.", "At 633 nm, depending on the polarisation, it reflects 45% across c and 52% along c, a contrast of 6 points by the unrounded values.", "Between 0.5 and 5 eV, a small sphere of it in water absorbs with its most prominent peak at 2.92 eV, where its cross-section for each volume is 35 μm² per μm³ and ε is −0.03 + 7.0i for the polarisation that absorbs most. The sphere's plasmon needs ε₁ near −3.5 and a small ε₂.", "From 5.89 eV to 6.56 eV, ε₁ is negative for one polarisation and positive for another, and that is the widest of several such stretches. But to count as hyperbolic it has to be larger in size than ε₂ in both, and no such range is 0.05 eV wide. Within that stretch it comes nearest at 6.16 eV, where ε is −0.87 + 6.7i across c and 1.6 + 4.9i along c.", "The remaining notes are on the crystal's structure and ground state.", "The crystal's relaxation began in space group P2_1/m with 10 atoms in the primitive cell, and ended within 0.03 Å of the higher symmetry of space group P4/nmm.", "The crystal lies 39 meV per atom above another structure of this formula, one from our own calculations in space group C2/c."]}, "run_times": {"this_property": ["r²SCAN single point with independent-particle optics (10 atoms, 252 k-points, 126-point k-mesh for the optics, 174 bands, k·p interpolation between the k-points): 2.9 min on 4 vCPUs (AMD EPYC)."]}}